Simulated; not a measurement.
{"formula": "Rb5CuO2Te", "space_group": "P4/mmm", "property": "refractive index and optical absorption", "method": {"name": "r²SCAN+rVV10 by independent particles, moved to HSE06's gap, without excitons, local fields, phonons or spin–orbit coupling", "program": "dft", "known_error": "In our tests on 54 crystals with direct gaps over 1.2 eV, it missed the refractive index measured below the gap by 3% on average, while Abbe numbers were about a quarter too high, and absorption near the edge was often only half the measured."}, "notes": ["The onsets share the error of HSE06's gap. In our tests on 80 compounds of Cu or Ag, HSE06 missed the measured gap by 0.35 eV on average, and was usually too narrow.", "The remaining notes are on the crystal's structure and ground state.", "r²SCAN+rVV10 puts Cu's and Ag's filled d levels too high, so such a compound's gap is typically 0.6 to 1.1 eV too narrow, and can close."], "caution": "Some of these results are doubtful; see the notes after them.", "values": {"refractive_index_at_long_wavelengths": 1.8, "electronic_permittivity": 3.25, "refractive_index_at_589_nm": 1.88, "refractive_index_at_589_nm_by_polarisation": {"across c": 1.86, "along c": 1.92}, "birefringence_at_long_wavelengths": 0.037, "birefringence_at_589_nm": 0.054, "abbe_number": null, "onset_of_direct_absorption_at_1_per_μm_eV": 2.72, "onset_above_band_gap_eV": 0.53, "onset_of_direct_absorption_at_10_per_μm_eV": 3.88, "direct_absorption_at_589_nm_per_μm": 0, "efficiency_of_an_ideal_solar_cell_0.5_μm_thick_by_direct_absorption_percent": 4.4}, "structure": {"cell": {"a": 5.614, "c": 9.153}, "sites": [["Rb", "1a", 0, 0, 0], ["Rb", "4i", 0, 0.5, 0.2701], ["Cu", "1b", 0, 0, 0.5], ["O", "2g", 0, 0, 0.3052], ["Te", "1c", 0.5, 0.5, 0]], "relaxed_in": "r²SCAN+rVV10", "starting_structure": "a calculated one from the Alexandria database"}, "ground_state": {"method": "r²SCAN+rVV10", "program": "dft", "energy_above_hull_meV_per_atom": 0, "magnetic_order": "none"}, "notes_on_the_results": {"notes": ["Every transition is moved up by 1.18 eV, which makes the least direct gap 2.22 eV, as in HSE06. The band gap in HSE06 is 2.19 eV, and without phonons nothing is absorbed between the two.", "The transition across r²SCAN+rVV10's least direct gap, at Γ, is forbidden or nearly so: its Kane energy 2|p|²/m is under 0.01 eV. The first transition at that point whose mean Kane energy is 1 eV or more lies 1.84 eV higher.", "Direct absorption that is under 1 per μm, but can still matter in a thick piece, begins at the least direct gap of 2.22 eV.", "Some polarisation reaches 1 per μm at 2.67 eV, and each has done so by 3.58 eV. But they don't all reach it at once until 3.89 eV. By axis, it is first reached at 3.57 eV across c and 2.67 eV along c.", "Up to 9 eV, the mean ε₂, smoothed by 0.1 eV, has peaks of 0.20 at 2.8 eV, 3.6 at 4.2 eV, 3.9 at 5.9 eV and 3.7 at 7.1 eV.", "The mean index rises by 0.0752 from 656 to 486 nm, for an Abbe number of 11.7, which doesn't count, since the crystal absorbs at or near those wavelengths.", "Sunlight (AM1.5G) offers 10.8 mA/cm² above the band gap of 2.19 eV, of which a film 500 nm thick on a mirror, with no reflection at its front, absorbs 2.6. With only the radiative loss of a perfect absorber with that gap, a film's efficiency would be 4.4%. That is as uncertain as the absorption near the edge.", "The shift exceeds the gap that it corrects, so the strength of the absorption near the edge is uncertain. If p, d or f levels of Te form a band edge, spin–orbit coupling mixes them, which can brighten a weak or forbidden transition, though not one that parity forbids, and can shrink the spread between polarisations."]}, "run_times": {"this_property": ["HSE06 single point with band energies (9 atoms, 75 k-points, bands at 6 k-points): 36 s on 16 vCPUs (Intel Xeon).", "r²SCAN+rVV10 single point with independent-particle optics (9 atoms, 75 k-points, 97 bands, k·p interpolation between the k-points): 34 s on 4 vCPUs (AMD EPYC).", "r²SCAN+rVV10 single point with independent-particle optics (9 atoms, 75 k-points, 1 k-point for the optics, 16 empty bands): 18 s on 4 vCPUs (AMD EPYC).", "Together these used 13 vCPU-minutes."]}}